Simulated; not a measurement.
{"formula": "TiW", "space_group": "Fd-3m", "property": "pair of antisites", "of": {"defect": "Ti and W on each other's sites", "charge": 0}, "method": {"name": "r²SCAN supercell, relaxed in a fixed cell", "program": "dft", "known_error": "It wasn't checked against measurement; in seven tests a larger cell changed it by up to 0.34 eV, and may change it by more where the two atoms aren't neighbours or leave their sites."}, "notes": ["Those differ slightly, which adds to the error of any difference between the runs, and can by itself fail a check.", "Two nearby atoms of unlike elements, from among Ti and W, were exchanged in a ferromagnetic supercell of 64 atoms that repeats every 11.0 Å, and all atoms were relaxed in the fixed cell.", "The values leave out spin–orbit coupling.", "The remaining notes are on the crystal's structure and ground state.", "r²SCAN can give a metal moments that are too large, or that the real one lacks, and can choose the wrong order."], "values": {"energy_to_exchange_two_nearby_atoms_eV": 0.06}, "structure": {"origin_choice": 2, "cell": {"a": 6.366}, "sites": [["Ti", "8a", 0.125, 0.125, 0.125], ["W", "8b", 0.375, 0.375, 0.375]], "relaxed_in": "r²SCAN", "starting_structure": "an ordered model of a disordered alloy, made by putting other elements into a structure from the Materials Project or the Crystallography Open Database and relaxing it with the learned potential PET-OMat"}, "ground_state": {"method": "r²SCAN", "program": "dft", "energy_above_hull_meV_per_atom": 36, "magnetic_order": "ferromagnetic"}, "notes_on_the_results": {"notes": ["The pair is Ti–W (2.76 Å), whose exchange takes 0.06 eV.", "The mean distance to the atoms that were nearest to each site goes from 2.76 to 2.70 Å with W on Ti's site (5 Ti and 3 W) and from 2.76 to 2.80 Å with Ti on W's site (5 W and 3 Ti, which end at 2.70 to 2.92 Å).", "The exchanged atoms' moments: Ti +0.1 μB, against +0.7 on its own site. Each is counted in a sphere whose size follows the atom's shortest bond, so part of a change can come from that. It changes the crystal's net moment by −3.09 μB.", "A learned potential (PET-OMat) gave DFT its first guess, and found no other low minimum by pushing the atoms around this pair, leaving aside any in which it goes back."]}, "run_times": {"this_property": ["The learned potential PET-OMat, relaxations of a supercell with an antisite pair (64 atoms, 1 defect position): 15 s on 16 vCPUs (Intel Xeon).", "r²SCAN relaxation in a fixed cell, 2 runs (64 atoms, 3×3×3 k-mesh, spin-polarised): 2.2 min (3 steps) and 2.7 min (5 steps) on 16 vCPUs (AMD EPYC).", "r²SCAN single point, 4 runs (64 atoms, 3×3×3 k-mesh, spin-polarised): 95 s to 1.8 min each on 16 vCPUs (AMD EPYC), summing to 6.8 min.", "r²SCAN single point, 2 runs (4 atoms, spin-polarised): 5 s (432 k-points) and 11 s (3,456 k-points) on 4 vCPUs (AMD EPYC).", "r²SCAN single point (64 atoms, 6×6×6 k-mesh, spin-polarised): 2.0 h on 16 vCPUs (AMD EPYC).", "Together these used 34 vCPU-hours.", "Its runs, timed or not, include those on the perfect crystal."]}}